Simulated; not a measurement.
{"material": "amorphous SiO₂/largely crystalline HfO₂ with an oxide layer of 75% Y and 25% P", "family": "dipole layers between amorphous silica and largely crystalline hafnia", "design": {"dopant": "P", "codopant": "Y", "share": 75}, "added_cations_1e14_per_cm2": {"P": 1.81, "Y": 5.44}, "method": "Learned potentials made this structure. NEP89 quenched the two films, and PET-MAD relaxed them, and then, with every mass set to 25 u, melted the middle of the stack at 5000 K, held it at 3200 K for 4.5 ps, cooled it to 1400 K in 9 ps and then to 100 K, and relaxed it. r²SCAN at 500 eV (PAW, Γ point, dipole correction) then relaxed it for up to 12 steps, towards 0.12 eV/Å. Atoms tagged 0 stayed where the potentials put them, and those tagged 2 moved as one body. The undoped stacks' and crystalline oxides' values were calculated beforehand in the DFT code, with the same PAW files. A threshold shift is the vacuum step of a blank, which is the same stack with a layer of HfO₂, less this stack's. In trials with P alone, no chain of bonds joined the silica to the hafnia in 3 of 16 cells. The shift of such a cell is that of two separate faces with the oxide between them, and not of a bonded gate stack.", "check_against_measurements": "This method missed its check: for six elements, differences between mean shifts were 0.32 V off, where 0.25 was allowed and predicting no change gives 0.44. That supports a large change's direction, and not its size. The other quantities are unchecked. No measured shift was compared for P. Measured with Y alone, in other stacks: −0.14 V for 0.1 nm of its oxide, and −0.22 V for 0.7 nm (Zheng et al., IEEE Transactions on Electron Devices, 2022).", "limits": "There is no silicon channel, gate metal or fixed charge, and the layer was put at the interface by hand. The potentials have no explicit long-range electrostatics. PET-MAD's energies favour large dipoles more than r²SCAN's do, so it probably exaggerates differences between layers. The slab's free faces can set its gap. The melt's height is fixed by an assumed volume for each oxide, which the added thickness mostly repeats.", "note": "This is one small glass. Its step scatters from glass to glass by 0.6 to 1.2 V, depending on the layer, so only the mean of many is a prediction. A state's shares are as the DFT code divides it among the atoms, and another division would give other shares.", "zero_of_the_shifts": "The blank only adds HfO₂ to HfO₂, which should shift nothing, yet its vacuum step lies 0.26 ± 0.05 V from that of the stack with no layer, for an unknown cause. So the zero of these shifts is unsure by about that much, and those from the blank were mostly more negative than the measured ones.", "threshold_shift_of_all_cells_V": {"mean": -0.339, "standard_error": 0.076, "cells": 128, "mean_from_the_stack_with_no_layer": -0.074}, "r2SCAN": {"vacuum_step_hafnia_less_silica_eV": -1.331, "slab_gap_eV": 3.868, "highest_filled_state_shares": {"O": 0.94, "Si": 0.01, "Hf": 0.02, "Y": 0.02, "P": 0.0}, "lowest_empty_state_shares": {"O": 0.38, "Si": 0.0, "Hf": 0.61, "Y": 0.0, "P": 0.0}, "threshold_shift_V": -0.287, "largest_force_left_eV_per_angstrom": 0.856, "dopants": {"P": {"effective_coordination_number": 3.91, "oxygen_bond_angstrom": 1.534, "share_of_its_oxygens_on_Si": 0.38, "share_of_its_oxygens_on_Hf": 0.62}, "Y": {"effective_coordination_number": 4.92, "oxygen_bond_angstrom": 2.219, "share_of_its_oxygens_on_Si": 0.44, "share_of_its_oxygens_on_Hf": 0.52}}, "Si_O_Si_bridges": 42, "oxygens_on_one_Si": 12, "O_O_bonds": 0}, "structure_from_the_learned_potentials": {"cell_angstrom": [10.5, 10.5, 30.0], "elements": "O O O O Si O Si O O O O O Si O O Si Si Si O Si Si O O O Si O Si O O Si O O O Si O O O O O Si Si O O Si O O O O O Si Si O O O O O O Si Si O Si O O O Si Si O O Si O O Si O O Hf Hf O O O O O O O O O Hf Hf O Hf O Hf Hf Hf Hf O O Hf O Hf O O O O O O O O Hf Hf O Hf Hf Hf O O O Hf O O O O O O Hf O Hf O O O O O O Hf Hf O O O Hf O O O O Hf Hf O O O Y O P O O Y O O O O O O Y Y P O Y Y O", "tags": "1011000011011110101110010000111011011111000100010111010000001110010100101121121211222112121112222122121112122222112222212112111112122121111222121111111111111111111111", "positions_angstrom": [[4.14, 8.81, 9.615], [8.443, 6.073, 8.03], [9.658, 2.837, 14.93], [4.656, 0.926, 10.114], [9.724, 2.888, 8.511], [2.887, 0.908, 8.215], [4.263, 3.494, 7.183], [10.034, 6.24, 6.02], [0.838, 8.897, 10.349], [0.952, 7.326, 12.607], [4.219, 4.968, 6.516], [10.287, 6.548, 10.333], [3.413, 1.831, 9.482], [6.067, 4.998, 12.23], [2.525, 1.571, 14.385], [7.697, 0.242, 6.041], [8.338, 10.261, 13.464], [8.454, 5.959, 6.396], [7.204, 2.734, 11.394], [6.49, 6.232, 11.285], [2.802, 2.517, 15.65], [3.634, 6.554, 8.378], [2.22, 6.694, 6.214], [8.732, 0.739, 12.216], [1.938, 1.7, 7.129], [7.77, 4.581, 5.806], [6.352, 8.117, 6.3], [4.83, 7.526, 6.156], [7.387, 3.621, 13.96], [6.391, 3.463, 12.609], [9.505, 3.268, 12.357], [3.028, 2.708, 6.427], [8.907, 8.843, 9.222], [9.162, 5.729, 9.489], [8.655, 2.882, 7.323], [9.262, 2.025, 9.868], [7.846, 5.805, 10.488], [2.99, 1.615, 17.001], [2.532, 2.039, 10.796], [8.728, 2.168, 11.406], [7.491, 9.409, 8.684], [9.236, 10.458, 5.597], [0.541, 7.594, 8.114], [1.026, 7.377, 11.035], [6.641, 9.567, 5.568], [3.904, 3.24, 8.775], [10.012, 4.357, 9.146], [4.795, 9.661, 11.979], [6.643, 8.289, 7.883], [3.873, 7.204, 9.797], [9.039, 3.902, 13.802], [2.548, 6.912, 10.654], [7.672, 0.173, 7.675], [1.534, 8.148, 15.689], [0.144, 10.117, 7.882], [0.609, 8.67, 5.713], [5.844, 3.1, 7.012], [0.024, 8.908, 8.962], [0.727, 7.261, 6.514], [7.322, 1.73, 5.488], [5.737, 8.692, 13.027], [9.302, 9.056, 13.704], [5.224, 6.517, 10.333], [1.306, 0.767, 5.957], [0.179, 10.134, 6.252], [5.07, 9.887, 10.357], [0.671, 2.4, 7.93], [4.802, 8.108, 14.154], [3.73, 6.478, 6.78], [7.495, 7.1, 5.754], [6.633, 9.773, 10.006], [7.357, 3.101, 6.395], [7.729, 5.366, 20.629], [0.075, 1.832, 20.723], [7.522, 7.121, 24.084], [4.006, 5.563, 18.968], [10.425, 5.269, 20.683], [8.67, 1.871, 24.511], [2.526, 5.382, 20.599], [8.996, 3.622, 22.698], [8.097, 3.743, 18.692], [10.447, 8.943, 20.837], [3.419, 5.367, 24.509], [1.022, 3.618, 22.506], [0.983, 8.87, 24.464], [1.298, 10.46, 20.367], [9.167, 2.053, 19.175], [8.671, 8.869, 24.512], [4.275, 1.667, 18.699], [6.27, 3.623, 22.499], [3.996, 8.805, 19.164], [9.132, 8.763, 18.866], [1.356, 7.123, 20.363], [7.522, 3.621, 24.085], [3.425, 8.874, 24.508], [6.229, 8.872, 24.453], [4.861, 8.873, 22.978], [2.782, 2.366, 19.987], [10.113, 8.872, 22.989], [3.424, 1.872, 24.507], [10.456, 7.206, 18.906], [3.741, 3.621, 22.69], [8.724, 1.735, 16.974], [8.191, 0.321, 18.889], [5.562, 10.383, 18.603], [3.746, 7.122, 22.698], [1.424, 3.453, 16.101], [4.861, 1.873, 22.978], [7.525, 0.12, 24.085], [0.98, 1.873, 24.466], [10.113, 1.872, 22.99], [2.275, 3.62, 24.088], [6.519, 3.684, 20.351], [8.217, 9.123, 17.052], [8.994, 7.124, 22.693], [6.224, 5.372, 24.456], [2.275, 7.121, 24.089], [6.272, 7.12, 22.497], [1.024, 7.124, 22.504], [5.18, 5.341, 20.782], [3.744, 0.124, 22.691], [2.484, 8.804, 20.685], [0.19, 0.698, 15.752], [2.279, 0.121, 24.09], [2.911, 0.076, 19.032], [6.63, 7.112, 20.4], [9.466, 5.371, 14.147], [7.87, 2.146, 20.665], [5.259, 1.9, 20.629], [0.977, 5.376, 24.457], [5.204, 8.855, 20.875], [8.667, 5.374, 24.508], [4.858, 5.371, 22.98], [7.092, 0.229, 17.199], [6.229, 1.874, 24.452], [0.284, 10.212, 18.602], [4.531, 5.706, 16.948], [1.478, 3.673, 20.427], [7.847, 8.728, 20.435], [8.997, 0.121, 22.699], [1.023, 0.12, 22.509], [6.272, 0.12, 22.499], [9.146, 5.515, 19.072], [10.109, 5.374, 22.984], [0.403, 3.085, 18.507], [5.115, 2.6, 12.944], [8.284, 0.732, 14.875], [3.572, 1.311, 12.523], [7.934, 6.97, 18.659], [0.99, 4.095, 17.427], [2.727, 7.202, 18.784], [6.61, 7.591, 12.188], [6.719, 0.128, 20.495], [3.992, 3.541, 15.424], [5.119, 3.728, 18.701], [10.376, 5.098, 17.243], [5.275, 7.177, 18.949], [2.214, 4.551, 18.213], [3.79, 9.048, 17.085], [1.809, 10.086, 16.885], [10.402, 7.389, 14.386], [9.444, 1.49, 15.627], [6.774, 9.845, 13.515], [3.609, 7.396, 15.829], [5.734, 3.938, 16.451], [5.835, 1.851, 17.054]]}, "structure_after_r2SCAN": {"cell_angstrom": [10.5, 10.5, 30.0], "elements": "O O O O Si O Si O O O O O Si O O Si Si Si O Si Si O O O Si O Si O O Si O O O Si O O O O O Si Si O O Si O O O O O Si Si O O O O O O Si Si O Si O O O Si Si O O Si O O Si O O Hf Hf O O O O O O O O O Hf Hf O Hf O Hf Hf Hf Hf O O Hf O Hf O O O O O O O O Hf Hf O Hf Hf Hf O O O Hf O O O O O O Hf O Hf O O O O O O Hf Hf O O O Hf O O O O Hf Hf O O O Y O P O O Y O O O O O O Y Y P O Y Y O", "tags": "1011000011011110101110010000111011011111000100010111010000001110010100101121121211222112121112222122121112122222112222212112111112122121111222121111111111111111111111", "positions_angstrom": [[4.128, 8.801, 9.675], [8.443, 6.073, 8.03], [10.015, 2.958, 14.504], [4.648, 0.892, 10.106], [9.724, 2.888, 8.511], [2.887, 0.908, 8.215], [4.263, 3.494, 7.183], [10.034, 6.24, 6.02], [0.824, 8.89, 10.354], [0.977, 7.316, 12.615], [4.219, 4.968, 6.516], [10.267, 6.547, 10.339], [3.416, 1.828, 9.471], [6.085, 5.01, 12.238], [3.196, 1.288, 14.508], [7.697, 0.242, 6.041], [8.497, 10.286, 13.314], [8.454, 5.959, 6.396], [7.253, 2.814, 11.206], [6.499, 6.252, 11.292], [3.517, 2.492, 15.548], [3.634, 6.554, 8.378], [2.22, 6.694, 6.214], [8.771, 0.826, 12.098], [1.938, 1.7, 7.129], [7.77, 4.581, 5.806], [6.352, 8.117, 6.3], [4.83, 7.526, 6.156], [7.556, 3.589, 13.77], [6.459, 3.461, 12.472], [9.563, 3.422, 12.06], [3.028, 2.708, 6.427], [8.905, 8.832, 9.208], [9.152, 5.724, 9.492], [8.655, 2.882, 7.323], [9.285, 1.948, 9.771], [7.825, 5.806, 10.468], [3.716, 1.691, 16.933], [2.55, 2.028, 10.792], [8.76, 2.228, 11.266], [7.491, 9.409, 8.684], [9.236, 10.458, 5.597], [0.541, 7.594, 8.114], [1.004, 7.37, 11.046], [6.641, 9.567, 5.568], [3.904, 3.24, 8.775], [10.012, 4.357, 9.146], [4.922, 9.679, 12.016], [6.643, 8.289, 7.883], [3.849, 7.19, 9.81], [9.18, 4.026, 13.531], [2.514, 6.89, 10.634], [7.672, 0.173, 7.675], [1.849, 8.24, 15.51], [0.144, 10.117, 7.882], [0.609, 8.67, 5.713], [5.844, 3.1, 7.012], [0.024, 8.908, 8.962], [0.727, 7.261, 6.514], [7.322, 1.73, 5.488], [5.864, 8.708, 13.072], [9.47, 9.082, 13.461], [5.2, 6.534, 10.383], [1.306, 0.767, 5.957], [0.179, 10.134, 6.252], [5.1, 9.862, 10.373], [0.671, 2.4, 7.93], [4.957, 8.1, 14.2], [3.73, 6.478, 6.78], [7.495, 7.1, 5.754], [6.653, 9.771, 10.011], [7.357, 3.101, 6.395], [8.706, 5.466, 20.244], [1.214, 1.918, 20.309], [8.574, 7.174, 23.693], [4.912, 5.474, 18.622], [11.403, 5.347, 20.298], [9.722, 1.925, 24.12], [3.429, 5.535, 20.179], [10.048, 3.676, 22.308], [9.146, 3.734, 18.409], [11.409, 8.968, 20.424], [4.472, 5.421, 24.118], [2.074, 3.672, 22.115], [2.035, 8.924, 24.073], [2.245, 10.502, 19.986], [10.187, 2.031, 18.789], [9.723, 8.923, 24.121], [5.251, 1.861, 18.337], [7.323, 3.677, 22.108], [4.866, 8.932, 18.778], [10.022, 8.81, 18.417], [2.267, 7.202, 19.904], [8.574, 3.675, 23.694], [4.478, 8.928, 24.117], [7.282, 8.926, 24.062], [5.914, 8.927, 22.587], [4.042, 3.31, 19.133], [11.166, 8.925, 22.598], [4.477, 1.925, 24.117], [11.347, 7.25, 18.455], [4.793, 3.675, 22.3], [9.632, 1.773, 16.63], [9.087, 0.343, 18.465], [6.461, 10.313, 18.147], [4.798, 7.175, 22.308], [2.036, 3.336, 15.74], [5.913, 1.927, 22.587], [8.577, 0.173, 23.694], [2.033, 1.926, 24.075], [11.165, 1.926, 22.6], [3.327, 3.673, 23.698], [7.588, 3.732, 19.958], [9.152, 9.148, 16.588], [10.046, 7.178, 22.302], [7.277, 5.426, 24.065], [3.327, 7.175, 23.698], [7.324, 7.173, 22.106], [2.076, 7.178, 22.114], [6.159, 5.364, 20.413], [4.797, 0.178, 22.301], [3.409, 8.833, 20.24], [0.663, 0.721, 14.899], [3.332, 0.174, 23.699], [4.079, 0.445, 19.262], [7.522, 7.176, 19.976], [9.454, 5.5, 13.984], [8.924, 2.111, 20.295], [6.259, 2.009, 20.239], [2.03, 5.429, 24.066], [6.182, 8.909, 20.498], [9.72, 5.428, 24.117], [5.911, 5.424, 22.589], [7.923, 0.251, 16.798], [7.281, 1.928, 24.061], [1.207, 10.451, 18.193], [5.388, 5.737, 16.617], [2.382, 3.82, 20.068], [8.79, 8.766, 19.995], [10.05, 0.175, 22.308], [2.076, 0.174, 22.118], [7.325, 0.174, 22.108], [10.053, 5.574, 18.683], [11.161, 5.428, 22.593], [1.321, 3.403, 18.204], [5.228, 2.527, 12.747], [8.646, 0.83, 14.682], [3.698, 1.218, 12.41], [8.82, 7.009, 18.217], [1.708, 4.289, 16.925], [3.651, 7.245, 18.341], [6.685, 7.609, 12.178], [7.622, 0.153, 20.066], [4.652, 3.518, 15.196], [6.367, 3.885, 18.26], [10.97, 5.128, 16.667], [6.092, 7.225, 18.611], [2.928, 5.09, 17.326], [4.19, 9.267, 16.859], [2.37, 10.268, 16.175], [10.518, 7.496, 14.438], [9.986, 1.577, 15.156], [6.948, 9.841, 13.553], [3.868, 7.302, 15.969], [6.526, 4.038, 15.965], [6.69, 1.898, 16.71]]}, "run_times": ["melt and quench of 2 cells with the learned potential PET-MAD, 64 runs (166 atoms): 2,109 to 5,119 s each on 4 vCPUs (AMD EPYC, Intel Xeon).", "r²SCAN relaxation, 128 runs (166 atoms): 110 to 1,414 s each on 16 vCPUs (AMD EPYC, Intel Xeon).", "HSE06 single point, 4 runs (166 atoms): 738 to 1,141 s each on 16 vCPUs (Intel Xeon)."]}